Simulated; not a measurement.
{"formula": "Ti6PtTe2", "space_group": "P-62m", "property": "optical response and colour of a metal", "method": {"name": "r²SCAN", "program": "dft", "known_error": "In our tests on 21 metals, its reflectance near 633 nm missed the measured one by 4 percentage points in the median, but by 19 to 28 in copper, TiN and AuAl₂, and in an earlier test by 38 in VN."}, "notes": ["The spectrum is that of independent particles, without local fields or spin–orbit coupling. The free electrons' damping isn't calculated, but taken as 0.1 eV. The transitions between bands are smeared by 0.1 eV, and their lifetimes, which would smooth peaks and dips, are left out.", "A reflectance is a flat surface's at normal incidence, and the colour is that of its mirror reflection in daylight. They and ε are means over polarisations. The film is free-standing and has that mean ε, and the sunlight is AM1.5G. The sphere is far smaller than the wavelength, and a value for a range is a mean over photon energy. The dip is the lowest clear local minimum from 390 to 750 nm, and its place is only rough.", "The lowest plasmon is taken as the first energy at which ε₁ rises through zero with an ε₂ under 2, or under 5 if that zero is sharp. The strongest peak of energy loss can lie far higher. Over 8 eV ε₁ often grazes zero, so the plasmon can be many eV wide, and another zero could have counted. Its energy hasn't been tested against measurement."], "structure": {"cell": {"a": 7.251, "c": 3.571}, "sites": [["Ti", "3f", 0.4064, 0, 0], ["Ti", "3g", 0.7501, 0, 0.5], ["Pt", "1a", 0, 0, 0], ["Te", "2d", "1/3", "2/3", 0.5]], "relaxed_in": "r²SCAN", "starting_structure": "a calculated one from the Open Quantum Materials Database"}, "values": {"unscreened_plasma_energy_of_free_electrons_eV": 2.54, "least_unscreened_plasma_energy_over_polarisations_eV": 1.47, "polarisation_of_plasmon_and_onset": "along c", "lowest_plasmon_eV": 17.51, "interband_onset_eV": null, "reflectance_percent": {"450 nm": 51, "550 nm": 54, "633 nm": 59, "650 nm": 60}, "permittivity_at_633_nm": {"ε1": -3.1, "ε2": 23}, "dip_in_reflectance": {"wavelength_nm": 490, "reflectance_percent": 49}, "interband_ε2": {"0.5 eV": 70, "0.75 eV": 54, "1 eV": 39, "1.25 eV": 41, "1.5 eV": 28, "2 eV": 22, "3 eV": 19, "5 eV": 7.9}, "plasmonic_quality_−ε1/ε2_at_633_nm": 0.14, "colour_CIELAB": {"L*": 79, "a*": 4, "b*": 3, "C*": 5}, "sunlight_absorbed_by_an_opaque_piece_percent": 41, "daylight_through_a_10_nm_film_percent": 23, "width_of_hyperbolic_range_eV": 0.0, "absorption_of_a_small_sphere_in_water_um2_per_um3": {"400 to 700 nm": 13, "700 to 1350 nm": 3.9}, "mean_interband_ε2_from_800_to_2500_nm": 45}, "ground_state": {"method": "r²SCAN", "program": "dft", "energy_above_hull_meV_per_atom": 89, "magnetic_order": "none"}, "notes_on_the_results": {"notes": ["The free electrons' plasma energy is 2.54 eV (1.5 across c and 3.9 along c). The plasmon is given for light polarised along c, where the crystal conducts best. That polarisation's ε₁ first rises through zero at 0.58 eV, but with an ε₂ of 52 that is too damped to count as a plasmon. The lowest zero that is sharp, or has little loss, is the plasmon at 17.51 eV.", "Up to 8 eV, the mean ε₂ of the transitions between bands has local peaks of 70 at 0.5 eV and 8.6 at 5.2 eV. For light polarised along c, the ε₂ of the transitions between bands is already over 1 at 0.3 eV, the lowest energy that is looked at, so no onset is given. A clear window, in which it stays under 1 just above the plasmon, is looked for only where the plasmon lies under 5 eV.", "At 633 nm, depending on the polarisation, it reflects 58% across c and 62% along c, a contrast of 5 points by the unrounded values.", "Between 0.5 and 5 eV, a small sphere of it in water absorbs with its most prominent peak at 4.28 eV, where its cross-section for each volume is 67 μm² per μm³ and ε is −1.4 + 6.0i for the polarisation that absorbs most. The sphere's plasmon needs ε₁ near −3.5 and a small ε₂.", "From 4.95 eV to 6.07 eV, ε₁ is negative for one polarisation and positive for another, and that is the widest of several such stretches. But to count as hyperbolic it has to be larger in size than ε₂ in both, and no such range is 0.05 eV wide. Within that stretch it comes nearest at 5.48 eV, where ε is 1.1 + 7.6i across c and −1.2 + 7.0i along c."]}, "run_times": {"this_property": ["r²SCAN single point with independent-particle optics (9 atoms, 432 k-points, 147 bands, k·p interpolation between the k-points): 81 s on 4 vCPUs (AMD EPYC)."]}}